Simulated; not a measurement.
{"formula": "CsLiNbF6", "space_group": "P312", "property": "relaxed structure and formation energy", "method": {"name": "r²SCAN", "program": "dft", "known_error": "On oxides and halides in our tests, it missed measured formation enthalpies by 0.07 eV per atom and volumes by 1% on average. Its competing phases and elements may have used any of our builds. Put on one zero, their energies agreed within 0.13 meV per atom in nine of ten, but about one magnetic run in fifty ended in another state."}, "notes": ["A learned potential took the relaxation's first steps, and DFT finished it. No distortion of lower symmetry was looked for, except any that an order of spins or orbitals brings, so the crystal may be unstable against one.", "The hull is built from a list of measured and predicted phases of these elements, in the same method. Most of those were relaxed by a learned potential and then loosely by DFT, which in a few left the potential's cell as it was.", "In our tests the cohesive energies of 22 transition metals missed by 0.4 eV per atom on average, and a compound carries its elements' errors in proportion.", "The formation energy is relative to bcc Cs, bcc Li, bcc Nb and F₂ molecules.", "Our list of phases has no other structure of this formula, so none was compared.", "r²SCAN can choose the wrong magnetic order, or give one to a crystal that really has none."], "caution": "Some of these results are doubtful; see the notes after them.", "structure": {"cell": {"a": 5.44, "c": 6.45}, "sites": [["Cs", "1a", 0, 0, 0], ["Li", "1d", "1/3", "2/3", 0.5], ["Nb", "1f", "2/3", "1/3", 0.5], ["F", "6l", 0.3866, 0.0053, 0.6672]], "relaxed_in": "r²SCAN", "before_relaxation": {"source": "a calculated one from the Alexandria database", "space_group": "P312", "cell": {"a": 5.579, "c": 6.419}, "sites": [["Cs", "1a", 0, 0, 0], ["Li", "1d", "1/3", "2/3", 0.5], ["Nb", "1f", "2/3", "1/3", 0.5], ["F", "6l", 0.3915, 0.0077, 0.6715]]}}, "values": {"formation_energy_eV_per_atom": -3.243, "energy_above_hull_meV_per_atom": 46, "cohesive_energy_eV_per_atom": 4.79, "band_gap_eV": 0.89, "gap_is_direct": true, "least_direct_gap_eV": 0.89, "density_g_per_cm3": 3.48, "volume_Å3_per_atom": 18.37, "magnetic_order": "ferromagnetic", "kind_of_order_is_decided_in_this_method": false, "net_moment_μB_per_formula_unit": 1.0, "dimensions_of_bonding": 3, "is_polar": false, "nearest_neighbours_Å": {"Nb–F": 1.99, "Li–F": 2.03, "Cs–F": 3.0}, "neighbours": {"Cs": "6 F at 3.00 Å", "Li": "6 F at 2.03 Å [LiF₆ octahedron, angles 76 to 97°]", "Nb": "6 F at 1.99 Å [NbF₆ octahedron, angles 78 to 97°]", "F": "1 Nb at 1.99 Å, 1 Li at 2.03 Å and 1 Cs at 3.00 Å"}, "shortest_distances_of_other_pairs_Å": {"Li–Nb": 3.14}, "lowest_mixture_of_other_formulas": [{"formula": "CsNbF6", "space_group": "R-3", "share_of_atoms": 0.444, "formation_energy_eV_per_atom": -3.428, "structure_is_from": "the Materials Project"}, {"formula": "LiF", "space_group": "Fm-3m", "share_of_atoms": 0.222, "formation_energy_eV_per_atom": -3.171, "structure_is_from": "the Materials Project"}, {"formula": "Cs2Nb3F9", "space_group": "C2/m", "share_of_atoms": 0.194, "formation_energy_eV_per_atom": -3.038, "structure_is_from": "Alexandria"}, {"formula": "Cs2NbF7", "space_group": "P2_1/c", "share_of_atoms": 0.139, "formation_energy_eV_per_atom": -3.379, "structure_is_by_analogy": true}], "energy_above_that_mixture_meV_per_atom": 46}, "notes_on_the_results": {"notes": ["The lowest orders that were compared lie within 1 meV per magnetic atom of each other, so in this method the crystal would order only below about 10 K, if at all, unless other pairs of spins couple more strongly.", "Through its 6 F, Li shares edges with 3 Nb. Through its 6 F, Nb shares edges with 3 Li. That count leaves out Cs.", "The magnetic order is undecided, since the lowest states are too close to rank with confidence.", "The band gap is direct, at a point near k = (0.67, −0.33, 0.47). Both edges of the gap belong to the majority spin. The valence bands are as high at a point near k = (0.66, −0.33, 0.15), to within 0.01 eV. Here k is in the reciprocal axes of the conventional cell.", "Without a U, the gap in r²SCAN of a compound with moments on an open d shell can be several times too narrow."]}, "run_times": {"relaxation_and_ground_state": ["The learned potential PET-MAD, first guess at the structure, which DFT may not use (9 atoms): 17 s on 4 vCPUs (AMD EPYC).", "r²SCAN single point, 8 runs: from 7 s (9 atoms, 150 k-points, light settings) to 24 s (9 atoms, 288 k-points, spin-polarised) on 4 vCPUs (Intel Xeon), summing to 2.0 min.", "r²SCAN single point, 3 runs (18 atoms, spin-polarised): from 13 s (96 k-points, light settings) to 13 s (147 k-points) on 16 vCPUs (Intel Xeon), summing to 39 s.", "r²SCAN relaxation (9 atoms, 150 k-points, spin-polarised, 5 steps): 8 s on 16 vCPUs (Intel Xeon).", "r²SCAN single point with band energies, 2 runs (9 atoms, 294 k-points, spin-polarised): 10 s (bands at 36 k-points) and 12 s (bands at 115 k-points) on 16 vCPUs (Intel Xeon).", "Together these used 27 vCPU-minutes."]}}